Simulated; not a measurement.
{"formula": "Li3In3RhO8", "space_group": "R-3m", "property": "relaxed structure and formation energy", "method": {"name": "r²SCAN", "program": "dft", "known_error": "On oxides and halides in our tests, it missed measured formation enthalpies by 0.07 eV per atom and volumes by 1% on average. Its competing phases and elements may have used any of our builds. Put on one zero, their energies agreed within 0.13 meV per atom in nine of ten, but about one magnetic run in fifty ended in another state."}, "notes": ["A learned potential took the relaxation's first steps, and DFT finished it. No distortion of lower symmetry was looked for, except any that an order of spins or orbitals brings, so the crystal may be unstable against one.", "The hull is built from a list of measured and predicted phases of these elements, in the same method. Most of those were relaxed by a learned potential and then loosely by DFT, which in a few left the potential's cell as it was.", "In our tests the cohesive energies of 22 transition metals missed by 0.4 eV per atom on average, and a compound carries its elements' errors in proportion.", "A label such as O1 counts that element's sites, in the structure's order.", "The formation energy is relative to bcc Li, tetragonal In, fcc Rh and O₂ molecules.", "Our list of phases has no other structure of this formula, so none was compared.", "The calculation leaves out spin–orbit coupling, which is strong on Rh, and can change or remove the moments, and with them the order and any gap.", "r²SCAN can choose the wrong magnetic order, or give one to a crystal that really has none."], "caution": "Some of these results are doubtful; see the notes after them.", "values": {"formation_energy_eV_per_atom": -1.708, "energy_above_hull_meV_per_atom": 63, "cohesive_energy_eV_per_atom": 4.38, "band_gap_eV": 0.24, "gap_is_direct": false, "least_direct_gap_eV": 0.31, "density_g_per_cm3": 5.84, "volume_Å3_per_atom": 11.29, "magnetic_order": "ferromagnetic", "kind_of_order_is_decided_in_this_method": true, "net_moment_μB_per_formula_unit": 1.0, "dimensions_of_bonding": 3, "is_polar": false, "nearest_neighbours_Å": {"Rh–O": 2.01, "In–O": 2.16, "Li–O": 2.21}, "neighbours": {"Li": "6 O (4 at 2.21 and 2 at 2.23 Å) [LiO₆ octahedron, angles 82 to 98°]", "In": "6 O (2 at 2.16 and 4 at 2.20 Å) [InO₆ octahedron, angles 78 to 102°]", "Rh": "6 O at 2.01 Å [RhO₆ octahedron]", "O1": "3 In at 2.16 Å and 3 Li at 2.23 Å", "O2": "1 Rh at 2.01 Å, 2 In at 2.20 Å and 2 Li at 2.21 Å"}, "shortest_distances_of_other_pairs_Å": {"Li–In": 3.05, "Li–Rh": 3.05, "Li–Li": 3.17, "In–In": 3.17, "In–Rh": 3.17}, "lowest_mixture_of_other_formulas": [{"formula": "Li2RhO3", "space_group": "C2/m", "share_of_atoms": 0.4, "formation_energy_eV_per_atom": -1.586, "structure_is_from": "the Materials Project"}, {"formula": "In2O3", "space_group": "Ia-3", "share_of_atoms": 0.333, "formation_energy_eV_per_atom": -1.851, "structure_is_from": "the Materials Project"}, {"formula": "LiInO2", "space_group": "I4_1/amd", "share_of_atoms": 0.267, "formation_energy_eV_per_atom": -1.95, "structure_is_from": "the Materials Project"}], "energy_above_that_mixture_meV_per_atom": 63}, "structure": {"cell": {"a": 6.332, "c": 14.633}, "sites": [["Li", "9d", 0.5, 0, 0.5], ["In", "9e", 0.5, 0, 0], ["Rh", "3a", 0, 0, 0], ["O", "6c", 0, 0, 0.2541], ["O", "18h", 0.1533, 0.8467, 0.0753]], "relaxed_in": "r²SCAN", "before_relaxation": {"source": "a calculated one from the Alexandria database", "space_group": "R-3m", "cell": {"a": 6.413, "c": 14.915}, "sites": [["Li", "9d", 0.5, 0, 0.5], ["In", "9e", 0.5, 0, 0], ["Rh", "3a", 0, 0, 0], ["O", "6c", 0, 0, 0.2538], ["O", "18h", 0.1531, 0.8469, 0.0752]]}}, "notes_on_the_results": {"notes": ["Through its 6 O, Li shares edges with 4 Li, 4 In and 2 Rh, and corners with 6 In. Through its 6 O, In shares edges with 4 Li, 4 In and 2 Rh, and corners with 6 Li. Through its 6 O, Rh shares edges with 6 Li and 6 In.", "The band gap is indirect, from Γ to the zone-boundary point k = (0, 0, 1.5). Both edges of the gap belong to the minority spin. The least direct gap within one spin lies at the zone-boundary point k = (0, 0, 1.5). Here k is in the reciprocal axes of the conventional cell.", "Without a U, the gap in r²SCAN of a compound with moments on an open d shell can be several times too narrow."]}, "run_times": {"relaxation_and_ground_state": ["The learned potential PET-MAD, first guess at the structure, which DFT may not use (15 atoms): 13 s on 4 vCPUs (Intel Xeon).", "r²SCAN single point, 5 runs (15 atoms): from 9 s (5×5×5 k-mesh, light settings) to 26 s (128 k-points, spin-polarised, light settings) on 4 vCPUs (Intel Xeon), summing to 82 s.", "r²SCAN single point, 4 runs (30 atoms, spin-polarised): from 9 s to 16 s (both of those: 64 k-points, light settings) on 16 vCPUs (Intel Xeon), summing to 52 s.", "r²SCAN relaxation (15 atoms, 5×5×5 k-mesh, spin-polarised, 6 steps): 23 s on 16 vCPUs (Intel Xeon).", "r²SCAN single point with band energies, 2 runs (15 atoms, 6×6×6 k-mesh, spin-polarised): 12 s (bands at 14 k-points) and 18 s (bands at 101 k-points) on 16 vCPUs (Intel Xeon).", "Together these used 34 vCPU-minutes."]}}